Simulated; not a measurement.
{"material": "amorphous SiO₂/largely crystalline HfO₂ with an oxide layer of 75% Ge and 25% Ba", "family": "dipole layers between amorphous silica and largely crystalline hafnia", "design": {"dopant": "Ba", "codopant": "Ge", "share": 75}, "added_cations_1e14_per_cm2": {"Ba": 1.81, "Ge": 5.44}, "method": "Learned potentials made this structure. NEP89 quenched the two films, and PET-MAD relaxed them, and then, with every mass set to 25 u, melted the middle of the stack at 5000 K, held it at 3200 K for 4.5 ps, cooled it to 1400 K in 9 ps and then to 100 K, and relaxed it. r²SCAN at 500 eV (PAW, Γ point, dipole correction) then relaxed it for up to 12 steps, towards 0.12 eV/Å. Atoms tagged 0 stayed where the potentials put them, and those tagged 2 moved as one body. The undoped stacks' and crystalline oxides' values were calculated beforehand in the DFT code, with the same PAW files. A threshold shift is the vacuum step of a blank, which is the same stack with a layer of HfO₂, less this stack's.", "check_against_measurements": "This method missed its check: for six elements, differences between mean shifts were 0.32 V off, where 0.25 was allowed and predicting no change gives 0.44. That supports a large change's direction, and not its size. The other quantities are unchecked. No measured shift was compared for Ba. No measured shift was compared for Ge.", "limits": "There is no silicon channel, gate metal or fixed charge, and the layer was put at the interface by hand. The potentials have no explicit long-range electrostatics. PET-MAD's energies favour large dipoles more than r²SCAN's do, so it probably exaggerates differences between layers. The slab's free faces can set its gap. The melt's height is fixed by an assumed volume for each oxide, which the added thickness mostly repeats.", "note": "This is one small glass. Its step scatters from glass to glass by 0.6 to 1.2 V, depending on the layer, so only the mean of many is a prediction. A state's shares are as the DFT code divides it among the atoms, and another division would give other shares.", "zero_of_the_shifts": "The blank only adds HfO₂ to HfO₂, which should shift nothing, yet its vacuum step lies 0.26 ± 0.05 V from that of the stack with no layer, for an unknown cause. So the zero of these shifts is unsure by about that much, and those from the blank were mostly more negative than the measured ones.", "threshold_shift_of_all_cells_V": {"mean": -0.513, "standard_error": 0.077, "cells": 126, "mean_from_the_stack_with_no_layer": -0.243}, "r2SCAN": {"vacuum_step_hafnia_less_silica_eV": -1.148, "slab_gap_eV": 3.859, "highest_filled_state_shares": {"Si": 0.0, "O": 0.96, "Hf": 0.03, "Ge": 0.02, "Ba": 0.0}, "lowest_empty_state_shares": {"Si": 0.01, "O": 0.6, "Hf": 0.09, "Ge": 0.27, "Ba": 0.02}, "threshold_shift_V": -0.478, "largest_force_left_eV_per_angstrom": 0.116, "dopants": {"Ba": {"effective_coordination_number": 6.04, "oxygen_bond_angstrom": 2.771, "share_of_its_oxygens_on_Si": 0.58, "share_of_its_oxygens_on_Hf": 0.5}, "Ge": {"effective_coordination_number": 4.24, "oxygen_bond_angstrom": 1.796, "share_of_its_oxygens_on_Si": 0.1, "share_of_its_oxygens_on_Hf": 0.67}}, "Si_O_Si_bridges": 44, "oxygens_on_one_Si": 8, "O_O_bonds": 0}, "structure_from_the_learned_potentials": {"cell_angstrom": [10.5, 10.5, 29.0], "elements": "Si Si O O Si O O Si O Si Si Si O O O O Si Si O O O O Si O O O O O Si O Si O O O O O Si O Si O Si O O O O O O O O O Si O Si Si Si Si O Si O O O O O Si Si O O O O O O Si O O O O O O Hf O O O O O Hf O O Hf O Hf O O Hf O O O Hf Hf O Hf Hf O O Hf O O O O Hf Hf O Hf Hf Hf O O O O Hf O O O O O O O Hf O Hf Hf O O Hf O O O O Hf Hf Hf O Hf O O O O O Ge O O Ba Ba O O O O O Ge O Ge Ge Ge O O O Ge", "tags": "1001111011100101110100101010010110101001110001111110100011100001001110101122122121122222211111211212222112122221212111122211111121222121212111221111111111111111111111", "positions_angstrom": [[5.243, 3.68, 14.153], [10.06, 7.42, 6.215], [2.42, 7.739, 7.353], [3.648, 8.081, 9.68], [0.066, 0.066, 13.731], [0.663, 3.456, 9.398], [6.174, 5.439, 10.291], [6.4, 3.985, 6.761], [5.731, 0.043, 10.65], [2.31, 1.368, 12.019], [8.289, 2.16, 11.18], [7.18, 6.887, 5.908], [9.618, 8.591, 7.267], [1.446, 0.856, 13.303], [2.889, 2.609, 8.277], [0.611, 9.354, 9.73], [0.59, 3.501, 11.004], [7.444, 4.678, 9.562], [6.654, 5.325, 5.819], [0.23, 4.981, 11.57], [2.307, 5.9, 5.558], [6.117, 7.909, 5.178], [4.847, 4.962, 11.137], [0.992, 3.598, 6.751], [4.049, 4.145, 9.979], [8.722, 7.001, 5.349], [9.947, 7.47, 11.085], [6.251, 1.048, 8.325], [8.091, 9.01, 7.631], [5.1, 4.134, 12.537], [3.432, 8.661, 8.203], [1.982, 0.746, 10.556], [6.117, 7.868, 16.776], [0.709, 1.144, 8.199], [7.518, 3.308, 10.379], [4.889, 4.062, 7.331], [9.406, 5.978, 11.333], [2.571, 5.163, 8.032], [4.986, 8.916, 5.803], [1.934, 8.111, 11.679], [1.514, 0.081, 9.152], [10.314, 9.66, 12.369], [0.806, 8.001, 5.311], [0.138, 6.085, 6.976], [6.625, 2.439, 6.18], [7.539, 1.877, 12.528], [8.248, 0.907, 10.182], [8.458, 5.851, 12.612], [9.84, 2.57, 11.505], [8.752, 5.556, 9.894], [3.468, 7.796, 11.254], [2.778, 10.134, 8.196], [0.462, 8.69, 11.227], [1.266, 2.675, 8.086], [3.678, 4.028, 8.397], [6.469, 0.862, 6.7], [3.999, 6.296, 11.582], [5.015, 10.33, 12.085], [7.866, 9.766, 15.236], [7.447, 4.266, 7.96], [7.717, 10.283, 6.644], [4.834, 8.659, 7.409], [3.55, 8.438, 5.116], [6.913, 0.231, 9.579], [1.484, 5.181, 6.806], [7.299, 7.582, 7.394], [1.902, 2.95, 11.814], [7.58, 9.334, 9.113], [9.396, 1.142, 14.126], [5.354, 0.035, 5.775], [4.433, 8.794, 12.104], [2.321, 7.546, 5.738], [7.697, 9.466, 18.163], [9.815, 6.988, 17.919], [3.721, 4.422, 23.832], [6.167, 7.916, 23.88], [7.857, 0.83, 20.075], [6.486, 6.164, 22.068], [7.603, 0.916, 22.348], [5.126, 0.867, 19.933], [3.766, 6.161, 21.872], [2.818, 1.202, 16.773], [2.346, 9.546, 18.378], [9.02, 9.664, 21.871], [7.604, 4.415, 22.354], [8.974, 7.916, 23.829], [3.72, 0.917, 23.823], [2.355, 7.913, 22.35], [6.162, 0.912, 23.873], [1.197, 7.939, 18.713], [5.165, 2.714, 18.177], [3.858, 0.956, 12.271], [9.185, 9.744, 19.769], [7.981, 4.389, 20.122], [8.968, 0.918, 23.825], [7.667, 2.571, 18.275], [1.382, 1.029, 18.262], [10.268, 6.164, 23.457], [10.444, 0.856, 19.938], [2.355, 4.415, 22.354], [5.02, 9.662, 23.452], [6.485, 2.666, 22.066], [1.24, 9.665, 22.07], [6.556, 4.32, 18.44], [10.284, 2.108, 17.778], [6.165, 4.411, 23.884], [10.4, 7.933, 20.169], [9.014, 2.669, 21.872], [5.017, 6.163, 23.46], [2.352, 0.916, 22.352], [3.765, 2.672, 21.873], [9.078, 6.182, 19.794], [7.606, 7.914, 22.354], [3.837, 2.778, 19.747], [1.236, 6.164, 22.063], [7.36, 6.315, 18.606], [4.797, 5.514, 17.848], [7.84, 8.024, 20.217], [9.313, 2.578, 19.471], [8.972, 4.422, 23.83], [3.768, 9.662, 21.867], [1.235, 2.665, 22.062], [2.631, 0.979, 20.07], [2.687, 7.863, 20.221], [2.049, 6.09, 18.441], [0.088, 4.817, 16.428], [7.276, 1.035, 14.345], [3.5, 7.401, 16.249], [10.267, 9.663, 23.459], [3.857, 6.02, 19.746], [0.917, 7.912, 23.88], [0.911, 0.916, 23.881], [5.017, 2.664, 23.459], [4.882, 9.891, 17.918], [0.915, 4.412, 23.88], [10.337, 4.552, 19.108], [3.724, 7.915, 23.822], [3.864, 9.709, 19.731], [10.266, 2.665, 23.457], [9.268, 8.973, 16.281], [5.14, 7.884, 19.52], [6.373, 0.989, 18.377], [6.491, 9.663, 22.06], [9.014, 6.166, 21.871], [6.089, 10.316, 13.285], [4.191, 2.474, 14.586], [7.811, 4.755, 16.685], [3.894, 5.636, 16.341], [5.222, 4.476, 20.042], [8.924, 7.113, 15.522], [6.823, 7.49, 13.931], [9.382, 3.835, 14.133], [0.178, 9.582, 15.029], [10.377, 9.573, 17.962], [2.723, 4.46, 20.334], [4.181, 9.884, 15.248], [2.548, 4.567, 16.386], [1.305, 4.503, 17.8], [2.097, 3.012, 18.503], [9.162, 5.817, 16.716], [4.61, 8.777, 16.534], [4.23, 1.141, 15.789], [4.915, 5.118, 14.958], [5.998, 1.09, 16.201], [6.712, 3.118, 14.524], [6.677, 7.964, 18.606]]}, "structure_after_r2SCAN": {"cell_angstrom": [10.5, 10.5, 29.0], "elements": "Si Si O O Si O O Si O Si Si Si O O O O Si Si O O O O Si O O O O O Si O Si O O O O O Si O Si O Si O O O O O O O O O Si O Si Si Si Si O Si O O O O O Si Si O O O O O O Si O O O O O O Hf O O O O O Hf O O Hf O Hf O O Hf O O O Hf Hf O Hf Hf O O Hf O O O O Hf Hf O Hf Hf Hf O O O O Hf O O O O O O O Hf O Hf Hf O O Hf O O O O Hf Hf Hf O Hf O O O O O Ge O O Ba Ba O O O O O Ge O Ge Ge Ge O O O Ge", "tags": "1001111011100101110100101010010110101001110001111110100011100001001110101122122121122222211111211212222112122221212111122211111121222121212111221111111111111111111111", "positions_angstrom": [[5.586, 3.914, 13.929], [10.06, 7.42, 6.215], [2.42, 7.739, 7.353], [3.668, 8.11, 9.675], [0.273, 0.308, 13.623], [0.654, 3.52, 9.329], [6.22, 5.611, 10.105], [6.4, 3.985, 6.761], [5.945, 0.082, 10.665], [2.479, 1.532, 11.893], [8.435, 2.275, 11.026], [7.18, 6.887, 5.908], [9.618, 8.591, 7.267], [1.654, 1.074, 13.207], [2.889, 2.609, 8.277], [0.67, 9.381, 9.732], [0.678, 3.609, 10.928], [7.527, 4.831, 9.499], [6.654, 5.325, 5.819], [0.32, 5.106, 11.43], [2.307, 5.9, 5.558], [6.117, 7.909, 5.178], [4.95, 5.113, 11.01], [0.992, 3.598, 6.751], [4.108, 4.223, 9.944], [8.722, 7.001, 5.349], [9.968, 7.605, 11.174], [6.251, 1.048, 8.325], [8.091, 9.01, 7.631], [5.354, 4.283, 12.339], [3.432, 8.661, 8.203], [2.058, 0.818, 10.506], [6.429, 8.228, 16.492], [0.709, 1.144, 8.199], [7.682, 3.555, 10.448], [4.889, 4.062, 7.331], [9.475, 6.078, 11.239], [2.571, 5.163, 8.032], [4.986, 8.916, 5.803], [1.992, 8.164, 11.702], [1.543, 0.11, 9.145], [10.461, 9.862, 12.31], [0.806, 8.001, 5.311], [0.138, 6.085, 6.976], [6.625, 2.439, 6.18], [7.642, 1.742, 12.264], [8.385, 1.148, 9.877], [8.524, 5.85, 12.493], [9.969, 2.649, 11.458], [8.822, 5.762, 9.766], [3.526, 7.892, 11.258], [2.778, 10.134, 8.196], [0.542, 8.779, 11.247], [1.266, 2.675, 8.086], [3.678, 4.028, 8.397], [6.469, 0.862, 6.7], [4.095, 6.401, 11.554], [5.138, 10.438, 12.052], [8.15, 9.944, 14.969], [7.447, 4.266, 7.96], [7.717, 10.283, 6.644], [4.834, 8.659, 7.409], [3.55, 8.438, 5.116], [7.045, 0.308, 9.537], [1.484, 5.181, 6.806], [7.299, 7.582, 7.394], [2.048, 3.104, 11.653], [7.685, 9.379, 9.131], [9.605, 1.388, 13.994], [5.354, 0.035, 5.775], [4.475, 8.938, 12.054], [2.321, 7.546, 5.738], [8.038, 9.842, 17.84], [10.132, 7.414, 17.567], [4.094, 4.832, 23.495], [6.539, 8.326, 23.542], [8.194, 1.222, 19.746], [6.859, 6.574, 21.73], [7.976, 1.326, 22.01], [5.453, 1.272, 19.62], [4.138, 6.571, 21.534], [3.118, 1.636, 16.561], [2.677, 9.931, 18.051], [9.392, 10.074, 21.534], [7.976, 4.825, 22.016], [9.346, 8.327, 23.491], [4.093, 1.327, 23.486], [2.727, 8.323, 22.012], [6.534, 1.322, 23.535], [1.54, 8.333, 18.399], [5.487, 3.103, 17.846], [4.03, 1.129, 12.118], [9.529, 10.15, 19.453], [8.335, 4.791, 19.799], [9.34, 1.328, 23.487], [7.98, 2.96, 17.973], [1.659, 1.398, 17.966], [10.64, 6.574, 23.119], [10.773, 1.288, 19.646], [2.727, 4.826, 22.016], [5.392, 10.072, 23.114], [6.858, 3.076, 21.728], [1.612, 10.075, 21.732], [6.888, 4.706, 18.13], [10.563, 2.476, 17.439], [6.538, 4.821, 23.546], [10.742, 8.318, 19.848], [9.386, 3.08, 21.534], [5.39, 6.573, 23.122], [2.724, 1.326, 22.015], [4.137, 3.082, 21.536], [9.421, 6.584, 19.464], [7.979, 8.324, 22.016], [4.16, 3.166, 19.41], [1.608, 6.574, 21.725], [7.701, 6.702, 18.279], [5.148, 5.9, 17.533], [8.185, 8.424, 19.881], [9.642, 2.993, 19.145], [9.344, 4.832, 23.492], [4.14, 10.072, 21.53], [1.607, 3.075, 21.725], [2.964, 1.365, 19.751], [3.028, 8.262, 19.887], [2.394, 6.498, 18.089], [0.477, 5.209, 16.116], [7.489, 1.175, 14.148], [3.874, 7.708, 15.844], [10.639, 10.074, 23.121], [4.216, 6.42, 19.418], [1.289, 8.322, 23.542], [1.283, 1.326, 23.544], [5.389, 3.075, 23.121], [5.22, 10.234, 17.628], [1.287, 4.822, 23.542], [10.667, 4.975, 18.762], [4.096, 8.325, 23.484], [4.188, 10.106, 19.405], [10.638, 3.075, 23.119], [9.527, 9.228, 16.09], [5.487, 8.263, 19.228], [6.698, 1.375, 18.084], [6.863, 10.073, 21.722], [9.386, 6.576, 21.534], [6.177, 10.401, 13.272], [4.491, 2.765, 14.36], [8.194, 5.092, 16.389], [4.253, 5.96, 16.021], [5.571, 4.866, 19.724], [9.267, 7.417, 15.179], [7.092, 7.669, 13.713], [9.646, 4.006, 14.072], [0.476, 9.873, 14.929], [10.707, 9.97, 17.702], [3.072, 4.877, 19.989], [4.302, 10.241, 15.058], [2.93, 4.874, 16.109], [1.667, 4.895, 17.492], [2.365, 3.394, 18.243], [9.533, 6.172, 16.394], [4.91, 9.115, 16.238], [4.494, 1.469, 15.565], [5.326, 5.379, 14.709], [6.274, 1.37, 15.947], [7.052, 3.32, 14.245], [7.005, 8.346, 18.294]]}, "run_times": ["melt and quench of 2 cells with the learned potential PET-MAD, 64 runs (166 atoms): 2,185 to 6,612 s each on 4 vCPUs (AMD EPYC, Intel Xeon).", "r²SCAN relaxation, 128 runs (166 atoms): 106 to 1,053 s each on 16 vCPUs (AMD EPYC, Intel Xeon).", "HSE06 single point, 4 runs (166 atoms): 388 to 528 s each on 16 vCPUs (AMD EPYC)."]}